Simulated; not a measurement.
{"formula": "K3TiCl6", "space_group": "P2_1/c", "property": "orbital make-up of the electronic states", "method": {"name": "r²SCAN+U+rVV10 (U = 1.4 eV on Ti), with Löwdin's projections of the states", "program": "our DFT code", "known_error": "In our tests on eleven compounds of Cr to Ni, VASP's U, which acts on other orbitals than our DFT code's, gave the d states 1 to 9 points more of the valence edge, in one made the lowest empty state another band's, and moved the d states' centre up by up to 0.4 eV and the anion's p down by up to 0.6 in the five where those were compared, while another choice of orbitals often changes a share by 10 to 60% of itself."}, "notes": ["Our DFT code projects the states on free atoms' orbitals, made orthogonal by Löwdin's method, and our own script averages over energy, so counts and shares are approximate.", "A shell's centre is the mean energy of the middle 80% of its filled states, over all its element's atoms, and its marks are the means around their 10% and 90% points. Its count includes its share of the bonds, so a formally empty shell has one too.", "Energies are from the valence-band top, and states are counted down to −17 eV. A shell may have gaps between its marks, so its centre is a mean and needn't be a level. Weight in a distant band can pull a mark far out, and the centre too.", "The U lowers the filled states of the shell that it acts on and raises the empty ones, so these figures depend on its size.", "The shares of the highest filled and the lowest empty state are means over any states that are degenerate with them. Those within 0.3 eV can differ, since a flatter band nearby can outweigh that state.", "The rest of the states lies in shells that aren't named, such as most elements' outer s, or in no orbital, as between the atoms. Most metals' empty p shells aren't projected on, so their neighbours' counts and shares take in part of that weight.", "The remaining notes are on the crystal's structure and ground state.", "In our tests on five chlorides and bromides, the gap in r²SCAN with a U was up to 1.5 eV too narrow.", "r²SCAN+U+rVV10 can choose the wrong magnetic order, or give one to a crystal that really has none.", "A U can give moments to a compound with one d electron that really has none, as it does the metal SrVO₃, and VO₂, whose ions really pair."], "caution": "The crystal's structure or ground state is in some doubt; see the notes after the results.", "values": {"filled_shells": {"K 3p": {"electrons_per_atom": 6.0, "centre_eV": -12.92, "lower_mark_eV": -13.0, "upper_mark_eV": -12.8}, "Ti 3d": {"electrons_per_atom": 2.4, "centre_eV": null, "lower_mark_eV": null, "upper_mark_eV": -0.1}, "Cl 3p": {"electrons_per_atom": 5.6, "centre_eV": -2.92, "lower_mark_eV": -4.0, "upper_mark_eV": -2.0}}, "shares_within_0.3_eV_of_the_valence_band_top_percent": {"Ti 3d": 78, "Cl 3p": 20, "the rest": 2}, "shares_within_0.3_eV_of_the_conduction_band_bottom_percent": {"Ti 3d": 87, "Cl 3p": 10, "the rest": 3}, "shares_of_the_highest_filled_state_percent": {"Ti 3d": 77, "Cl 3p": 22, "the rest": 1}, "shares_of_the_lowest_empty_state_percent": {"Ti 3d": 88, "Cl 3p": 8, "the rest": 4}, "other_spins_edge_below_the_valence_band_top_eV": 1.69, "other_spins_edge_above_the_conduction_band_bottom_eV": 0.61, "top_and_bottom_have_opposite_spins": false}, "structure": {"cell": {"a": 12.515, "b": 7.498, "c": 11.935, "beta": 107.92}, "sites": [["K", "4e", 0.0949, 0.0509, 0.3571], ["K", "4e", 0.3161, 0.5647, 0.2636], ["K", "4e", 0.3193, 0.0717, 0.1181], ["Ti", "2a", 0, 0, 0], ["Ti", "2d", 0.5, 0, 0.5], ["Cl", "4e", 0.096, 0.2236, 0.6005], ["Cl", "4e", 0.1202, 0.5045, 0.3797], ["Cl", "4e", 0.1298, 0.6829, 0.6511], ["Cl", "4e", 0.3499, 0.2084, 0.3957], ["Cl", "4e", 0.3523, 0.7008, 0.0081], ["Cl", "4e", 0.4987, 0.6354, 0.8112]], "relaxed_in": "r²SCAN+U+rVV10 (U = 1.4 eV on Ti)", "starting_structure": "a calculated one from the Materials Project"}, "ground_state": {"method": "r²SCAN+U+rVV10", "program": "our DFT code", "energy_above_hull_meV_per_atom": 0, "magnetic_order": "ferromagnetic", "kind_of_order_is_decided_in_this_method": false}, "notes_on_the_results": {"notes": ["Part of Ti 3d lies far down, among the s bands, which pull its lower mark down to −7.1 eV, and can pull its centre too, which comes out at −2.53 eV, so neither is given as a value.", "The highest energy at which K 3p holds most of the states is −12.72 eV, and the next band begins 7.80 eV above that.", "The remaining notes are on the crystal's structure and ground state.", "Learned potentials relaxed some other structures of this formula and put them higher, and DFT didn't calculate them, so one may still be lower.", "The magnetic order is undecided, since the lowest states are too close to rank with confidence. The spins lie 7.0 Å or more apart and hardly couple, so they would be paramagnetic at all but the lowest temperatures.", "The gap depends on the order: in r²SCAN+U+rVV10 and on the same k-points, another state, with opposed spins and no net moment, has a gap that is 0.09 eV wider.", "The electrons with a U may settle in several states, and this is the lowest that a search found in this cell."]}, "run_times": {"this_property": ["Our DFT code, r²SCAN+U+rVV10 single point with density of states (40 atoms, 36 k-points, 200-point k-mesh for the density of states, spin-polarised): 6.6 min on 16 vCPUs (AMD EPYC)."]}}